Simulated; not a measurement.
{"series": "A molecule breaks one of a surface atom's bonds (the etchant: HCl; the proton's relay: NH₃; the surface: α-cristobalite SiO₂(101) with 4.9 single silanols per nm²; the site: 1; the atom's end groups at first: F; the kind of bond: one to the solid; the earlier steps' gas: HF)", "what_changes": "the number of earlier steps on that atom", "about": "These values are gathered from the members' own records, and the series may have further members that aren't given here. A pair of members is compared in the methods that have both. The methods disagree on it if two put it in opposite orders, each by more than any stated margin, and it's otherwise too close to tell if one is within that margin. Signs are counted likewise. A percentage is null where the mean size is within the margin. Agreement between methods doesn't show that they're right.", "quantities": [{"quantity": "the barrier from the lowest earlier minimum on the surface to the saddle, in eV", "methods_and_checks": ["Plane-wave PAW DFT on slabs in VASP 6.6.1, with no zero-point terms. A learned potential proposed the structures, r²SCAN+rVV10 converged them, and any other method is a single point on those. Where 17 saddles from the same search were set against experiments, mostly for small molecules on silicon and metals, r²SCAN+rVV10's energy from the gas was off by 0.38 eV on average (70% of their mean size), and too low in 16. Against seven measured activation energies of eliminations from silanes, halodisilanes and germanes in the gas, r²SCAN+rVV10 with zero-point terms was off by 0.18 eV on average (8%), and missed our mark on the changes between like reactions (0.28 eV off, or about 100% of their mean size). On those molecules ωB97M-V (7%) and CCSD(T) (5%) met our marks. The highest step of one atom's removal didn't predict the measured activation energies of eight whole etches of Si and SiO₂, and missed our mark. Three of those, all by halogens or their atoms, had a stage for which no path to a stable product was found, and the other five were off by 0.8 eV on average (about 80%). These checks, and any counts of repeated searches, are from calculations in our DFT code, another code. The quickest 26 of 28 steps that were searched afresh in both codes had the same sort of outcome, though in one a search found only a part of the path. Their r²SCAN+rVV10 barriers and other energies differed by a mean 0.018 eV (under 2%), and by at most 0.05 eV but for two reaction energies (0.13 and 0.28 eV), whose searches probably found different products. The other 2 weren't compared. RPBE has no dispersion term, so can put a state that dispersion binds, as it does a large adsorbed molecule, far too high. The methods' agreement is therefore also counted without it. A value “on a cluster” is a hybrid's on the slab, corrected to the named method on a cluster that is cut from it, and so isn't independent of that hybrid's."], "members": [{"member": "0, (*O)₃SiF, bond to *O (a back bond)", "note": "Only a later part of the step has a saddle. In its adsorbed complex a proton is shared or has passed to a base."}, {"member": "1, (*O)₂SiF₂, bond to *O (a back bond)", "note": "Its own record lists a doubt. Its path starts with one bond already parted, for which no saddle was located. In its adsorbed complex a proton is shared or has passed to a base. ", "r²SCAN+rVV10": 1.44, "CCSD(T) on a cluster": 1.51, "HSE06-D3(BJ)": 1.45, "rev-vdW-DF2": 1.33, "RPBE": 1.42, "ωB97M-V on a cluster": 1.46}, {"member": "2, (*O)SiF₃, bond to *O (a back bond)", "note": "Its own record lists a doubt. Its path starts with one bond already parted, for which no saddle was located. In its adsorbed complex a proton is shared or has passed to a base.", "r²SCAN+rVV10": 1.56, "CCSD(T) on a cluster": 1.66, "HSE06-D3(BJ)": 1.62, "rev-vdW-DF2": 1.53, "RPBE": 1.88, "ωB97M-V on a cluster": 1.56}], "agreement": {"margin": 0.03, "all methods but CCSD(T) on a cluster and RPBE and ωB97M-V on a cluster": {"on_each_member's_sign": {"agree": 2, "disagree": 0}, "on_each_pair's_order": {"agree": 1, "disagree": 0}}, "all methods": {"on_each_member's_sign": {"agree": 2, "disagree": 0}, "on_each_pair's_order": {"agree": 1, "disagree": 0}}, "HSE06-D3(BJ) against r²SCAN+rVV10": {"on_each_member's_sign": {"agree": 2, "disagree": 0}, "on_each_pair's_order": {"agree": 1, "disagree": 0}, "mean_difference": 0.035, "mean_absolute_difference_as_percent_of_the_mean_size": 2.3, "mean_absolute_difference_in_changes_between_members_as_percent_of_their_mean_size": 41.7}, "rev-vdW-DF2 against r²SCAN+rVV10": {"on_each_member's_sign": {"agree": 2, "disagree": 0}, "on_each_pair's_order": {"agree": 1, "disagree": 0}, "mean_difference": -0.07, "mean_absolute_difference_as_percent_of_the_mean_size": 4.7, "mean_absolute_difference_in_changes_between_members_as_percent_of_their_mean_size": 66.7}, "CCSD(T) on a cluster against r²SCAN+rVV10": {"on_each_member's_sign": {"agree": 2, "disagree": 0}, "on_each_pair's_order": {"agree": 1, "disagree": 0}, "mean_difference": 0.085, "mean_absolute_difference_as_percent_of_the_mean_size": 5.7, "mean_absolute_difference_in_changes_between_members_as_percent_of_their_mean_size": 25.0}, "RPBE against r²SCAN+rVV10": {"on_each_member's_sign": {"agree": 2, "disagree": 0}, "on_each_pair's_order": {"agree": 1, "disagree": 0}, "mean_difference": 0.15, "mean_absolute_difference_as_percent_of_the_mean_size": 11.3, "mean_absolute_difference_in_changes_between_members_as_percent_of_their_mean_size": 283.3}, "ωB97M-V on a cluster against r²SCAN+rVV10": {"on_each_member's_sign": {"agree": 2, "disagree": 0}, "on_each_pair's_order": {"agree": 1, "disagree": 0}, "mean_difference": 0.01, "mean_absolute_difference_as_percent_of_the_mean_size": 0.7, "mean_absolute_difference_in_changes_between_members_as_percent_of_their_mean_size": 16.7}}}, {"quantity": "the largest rise on the whole way from the reactants to the products, any desorption included, in eV", "methods_and_checks": ["Plane-wave PAW DFT on slabs in VASP 6.6.1, with no zero-point terms. A learned potential proposed the structures, r²SCAN+rVV10 converged them, and any other method is a single point on those. Where 17 saddles from the same search were set against experiments, mostly for small molecules on silicon and metals, r²SCAN+rVV10's energy from the gas was off by 0.38 eV on average (70% of their mean size), and too low in 16. Against seven measured activation energies of eliminations from silanes, halodisilanes and germanes in the gas, r²SCAN+rVV10 with zero-point terms was off by 0.18 eV on average (8%), and missed our mark on the changes between like reactions (0.28 eV off, or about 100% of their mean size). On those molecules ωB97M-V (7%) and CCSD(T) (5%) met our marks. The highest step of one atom's removal didn't predict the measured activation energies of eight whole etches of Si and SiO₂, and missed our mark. Three of those, all by halogens or their atoms, had a stage for which no path to a stable product was found, and the other five were off by 0.8 eV on average (about 80%). These checks, and any counts of repeated searches, are from calculations in our DFT code, another code. The quickest 26 of 28 steps that were searched afresh in both codes had the same sort of outcome, though in one a search found only a part of the path. Their r²SCAN+rVV10 barriers and other energies differed by a mean 0.018 eV (under 2%), and by at most 0.05 eV but for two reaction energies (0.13 and 0.28 eV), whose searches probably found different products. The other 2 weren't compared. RPBE has no dispersion term, so can put a state that dispersion binds, as it does a large adsorbed molecule, far too high. The methods' agreement is therefore also counted without it. A value “on a cluster” is a hybrid's on the slab, corrected to the named method on a cluster that is cut from it, and so isn't independent of that hybrid's."], "members": [{"member": "0, (*O)₃SiF, bond to *O (a back bond)", "note": "Only a later part of the step has a saddle. In its adsorbed complex a proton is shared or has passed to a base."}, {"member": "1, (*O)₂SiF₂, bond to *O (a back bond)", "note": "Its own record lists a doubt. Its path starts with one bond already parted, for which no saddle was located. In its adsorbed complex a proton is shared or has passed to a base. It includes the relay's own desorption. In r²SCAN+rVV10 its surface after the step lies 0.15 eV above the lowest product found, so a better way to the gas may need up to that much less. ", "r²SCAN+rVV10": 2.15, "CCSD(T) on a cluster": 2.04, "HSE06-D3(BJ)": 2.11, "rev-vdW-DF2": 2.03, "RPBE": 1.65, "ωB97M-V on a cluster": 2.05}, {"member": "2, (*O)SiF₃, bond to *O (a back bond)", "note": "Its own record lists a doubt. Its path starts with one bond already parted, for which no saddle was located. In its adsorbed complex a proton is shared or has passed to a base. It includes the relay's own desorption. In r²SCAN+rVV10 its surface after the step lies 0.19 eV above the lowest product found, so a better way to the gas may need up to that much less.", "r²SCAN+rVV10": 2.61, "CCSD(T) on a cluster": 2.45, "HSE06-D3(BJ)": 2.54, "rev-vdW-DF2": 2.41, "RPBE": 1.88, "ωB97M-V on a cluster": 2.49}], "agreement": {"margin": 0.03, "all methods but CCSD(T) on a cluster and RPBE and ωB97M-V on a cluster": {"on_each_member's_sign": {"agree": 2, "disagree": 0}, "on_each_pair's_order": {"agree": 1, "disagree": 0}}, "all methods": {"on_each_member's_sign": {"agree": 2, "disagree": 0}, "on_each_pair's_order": {"agree": 1, "disagree": 0}}, "HSE06-D3(BJ) against r²SCAN+rVV10": {"on_each_member's_sign": {"agree": 2, "disagree": 0}, "on_each_pair's_order": {"agree": 1, "disagree": 0}, "mean_difference": -0.055, "mean_absolute_difference_as_percent_of_the_mean_size": 2.3, "mean_absolute_difference_in_changes_between_members_as_percent_of_their_mean_size": 6.5}, "rev-vdW-DF2 against r²SCAN+rVV10": {"on_each_member's_sign": {"agree": 2, "disagree": 0}, "on_each_pair's_order": {"agree": 1, "disagree": 0}, "mean_difference": -0.16, "mean_absolute_difference_as_percent_of_the_mean_size": 6.7, "mean_absolute_difference_in_changes_between_members_as_percent_of_their_mean_size": 17.4}, "CCSD(T) on a cluster against r²SCAN+rVV10": {"on_each_member's_sign": {"agree": 2, "disagree": 0}, "on_each_pair's_order": {"agree": 1, "disagree": 0}, "mean_difference": -0.135, "mean_absolute_difference_as_percent_of_the_mean_size": 5.7, "mean_absolute_difference_in_changes_between_members_as_percent_of_their_mean_size": 10.9}, "RPBE against r²SCAN+rVV10": {"on_each_member's_sign": {"agree": 2, "disagree": 0}, "on_each_pair's_order": {"agree": 1, "disagree": 0}, "mean_difference": -0.615, "mean_absolute_difference_as_percent_of_the_mean_size": 25.8, "mean_absolute_difference_in_changes_between_members_as_percent_of_their_mean_size": 50.0}, "ωB97M-V on a cluster against r²SCAN+rVV10": {"on_each_member's_sign": {"agree": 2, "disagree": 0}, "on_each_pair's_order": {"agree": 1, "disagree": 0}, "mean_difference": -0.11, "mean_absolute_difference_as_percent_of_the_mean_size": 4.6, "mean_absolute_difference_in_changes_between_members_as_percent_of_their_mean_size": 4.3}}}, {"quantity": "the saddle's energy from the gas, in eV", "methods_and_checks": ["Plane-wave PAW DFT on slabs in VASP 6.6.1, with no zero-point terms. A learned potential proposed the structures, r²SCAN+rVV10 converged them, and any other method is a single point on those. Where 17 saddles from the same search were set against experiments, mostly for small molecules on silicon and metals, r²SCAN+rVV10's energy from the gas was off by 0.38 eV on average (70% of their mean size), and too low in 16. Against seven measured activation energies of eliminations from silanes, halodisilanes and germanes in the gas, r²SCAN+rVV10 with zero-point terms was off by 0.18 eV on average (8%), and missed our mark on the changes between like reactions (0.28 eV off, or about 100% of their mean size). On those molecules ωB97M-V (7%) and CCSD(T) (5%) met our marks. The highest step of one atom's removal didn't predict the measured activation energies of eight whole etches of Si and SiO₂, and missed our mark. Three of those, all by halogens or their atoms, had a stage for which no path to a stable product was found, and the other five were off by 0.8 eV on average (about 80%). These checks, and any counts of repeated searches, are from calculations in our DFT code, another code. The quickest 26 of 28 steps that were searched afresh in both codes had the same sort of outcome, though in one a search found only a part of the path. Their r²SCAN+rVV10 barriers and other energies differed by a mean 0.018 eV (under 2%), and by at most 0.05 eV but for two reaction energies (0.13 and 0.28 eV), whose searches probably found different products. The other 2 weren't compared. RPBE has no dispersion term, so can put a state that dispersion binds, as it does a large adsorbed molecule, far too high. The methods' agreement is therefore also counted without it. A value “on a cluster” is a hybrid's on the slab, corrected to the named method on a cluster that is cut from it, and so isn't independent of that hybrid's."], "members": [{"member": "0, (*O)₃SiF, bond to *O (a back bond)", "note": "Only a later part of the step has a saddle. In its adsorbed complex a proton is shared or has passed to a base."}, {"member": "1, (*O)₂SiF₂, bond to *O (a back bond)", "note": "Its own record lists a doubt. Its path starts with one bond already parted, for which no saddle was located. In its adsorbed complex a proton is shared or has passed to a base. ", "r²SCAN+rVV10": -0.54, "CCSD(T) on a cluster": -0.21, "HSE06-D3(BJ)": -0.45, "rev-vdW-DF2": -0.51, "RPBE": 0.42, "ωB97M-V on a cluster": -0.37}, {"member": "2, (*O)SiF₃, bond to *O (a back bond)", "note": "Its own record lists a doubt. Its path starts with one bond already parted, for which no saddle was located. In its adsorbed complex a proton is shared or has passed to a base.", "r²SCAN+rVV10": -0.5, "CCSD(T) on a cluster": -0.12, "HSE06-D3(BJ)": -0.35, "rev-vdW-DF2": -0.39, "RPBE": 0.84, "ωB97M-V on a cluster": -0.31}], "agreement": {"margin": 0.03, "all methods but CCSD(T) on a cluster and RPBE and ωB97M-V on a cluster": {"on_each_member's_sign": {"agree": 2, "disagree": 0}, "on_each_pair's_order": {"agree": 1, "disagree": 0}}, "all methods": {"on_each_member's_sign": {"agree": 0, "disagree": 2}, "on_each_pair's_order": {"agree": 1, "disagree": 0}}, "HSE06-D3(BJ) against r²SCAN+rVV10": {"on_each_member's_sign": {"agree": 2, "disagree": 0}, "on_each_pair's_order": {"agree": 1, "disagree": 0}, "mean_difference": 0.12, "mean_absolute_difference_as_percent_of_the_mean_size": 23.1, "mean_absolute_difference_in_changes_between_members_as_percent_of_their_mean_size": 150.0}, "rev-vdW-DF2 against r²SCAN+rVV10": {"on_each_member's_sign": {"agree": 2, "disagree": 0}, "on_each_pair's_order": {"agree": 1, "disagree": 0}, "mean_difference": 0.07, "mean_absolute_difference_as_percent_of_the_mean_size": 13.5, "mean_absolute_difference_in_changes_between_members_as_percent_of_their_mean_size": 200.0}, "CCSD(T) on a cluster against r²SCAN+rVV10": {"on_each_member's_sign": {"agree": 2, "disagree": 0}, "on_each_pair's_order": {"agree": 1, "disagree": 0}, "mean_difference": 0.355, "mean_absolute_difference_as_percent_of_the_mean_size": 68.3, "mean_absolute_difference_in_changes_between_members_as_percent_of_their_mean_size": 125.0}, "RPBE against r²SCAN+rVV10": {"on_each_member's_sign": {"agree": 0, "disagree": 2}, "on_each_pair's_order": {"agree": 1, "disagree": 0}, "mean_difference": 1.15, "mean_absolute_difference_as_percent_of_the_mean_size": 221.2, "mean_absolute_difference_in_changes_between_members_as_percent_of_their_mean_size": 950.0}, "ωB97M-V on a cluster against r²SCAN+rVV10": {"on_each_member's_sign": {"agree": 2, "disagree": 0}, "on_each_pair's_order": {"agree": 1, "disagree": 0}, "mean_difference": 0.18, "mean_absolute_difference_as_percent_of_the_mean_size": 34.6, "mean_absolute_difference_in_changes_between_members_as_percent_of_their_mean_size": 50.0}}}, {"quantity": "the adsorption energy, in eV", "methods_and_checks": ["Plane-wave PAW DFT on slabs in VASP 6.6.1, with no zero-point terms. A learned potential proposed the structures, r²SCAN+rVV10 converged them, and any other method is a single point on those. Where 17 saddles from the same search were set against experiments, mostly for small molecules on silicon and metals, r²SCAN+rVV10's energy from the gas was off by 0.38 eV on average (70% of their mean size), and too low in 16. Against seven measured activation energies of eliminations from silanes, halodisilanes and germanes in the gas, r²SCAN+rVV10 with zero-point terms was off by 0.18 eV on average (8%), and missed our mark on the changes between like reactions (0.28 eV off, or about 100% of their mean size). On those molecules ωB97M-V (7%) and CCSD(T) (5%) met our marks. The highest step of one atom's removal didn't predict the measured activation energies of eight whole etches of Si and SiO₂, and missed our mark. Three of those, all by halogens or their atoms, had a stage for which no path to a stable product was found, and the other five were off by 0.8 eV on average (about 80%). These checks, and any counts of repeated searches, are from calculations in our DFT code, another code. The quickest 26 of 28 steps that were searched afresh in both codes had the same sort of outcome, though in one a search found only a part of the path. Their r²SCAN+rVV10 barriers and other energies differed by a mean 0.018 eV (under 2%), and by at most 0.05 eV but for two reaction energies (0.13 and 0.28 eV), whose searches probably found different products. The other 2 weren't compared. RPBE has no dispersion term, so can put a state that dispersion binds, as it does a large adsorbed molecule, far too high. The methods' agreement is therefore also counted without it. A value “on a cluster” is a hybrid's on the slab, corrected to the named method on a cluster that is cut from it, and so isn't independent of that hybrid's."], "members": [{"member": "0, (*O)₃SiF, bond to *O (a back bond)", "note": "Its own record lists a doubt. Its path starts with one bond already parted, for which no saddle was located. In its adsorbed complex a proton is shared or has passed to a base.", "r²SCAN+rVV10": -1.99, "CCSD(T) on a cluster": -1.82, "HSE06-D3(BJ)": -1.98, "rev-vdW-DF2": -1.88, "RPBE": -1.09, "ωB97M-V on a cluster": -1.93}, {"member": "1, (*O)₂SiF₂, bond to *O (a back bond)", "note": "Its own record lists a doubt. Its path starts with one bond already parted, for which no saddle was located. In its adsorbed complex a proton is shared or has passed to a base.", "r²SCAN+rVV10": -1.99, "CCSD(T) on a cluster": -1.72, "HSE06-D3(BJ)": -1.9, "rev-vdW-DF2": -1.84, "RPBE": -1.0, "ωB97M-V on a cluster": -1.83}, {"member": "2, (*O)SiF₃, bond to *O (a back bond)", "note": "Its own record lists a doubt. Its path starts with one bond already parted, for which no saddle was located. In its adsorbed complex a proton is shared or has passed to a base.", "r²SCAN+rVV10": -2.05, "CCSD(T) on a cluster": -1.78, "HSE06-D3(BJ)": -1.98, "rev-vdW-DF2": -1.92, "RPBE": -1.04, "ωB97M-V on a cluster": -1.87}], "agreement": {"margin": 0.03, "all methods but CCSD(T) on a cluster and RPBE and ωB97M-V on a cluster": {"on_each_member's_sign": {"agree": 3, "disagree": 0}, "on_each_pair's_order": {"agree": 1, "disagree": 0, "too_close_to_tell": 2}}, "all methods": {"on_each_member's_sign": {"agree": 3, "disagree": 0}, "on_each_pair's_order": {"agree": 1, "disagree": 1, "too_close_to_tell": 1}}, "HSE06-D3(BJ) against r²SCAN+rVV10": {"on_each_member's_sign": {"agree": 3, "disagree": 0}, "on_each_pair's_order": {"agree": 1, "disagree": 0, "too_close_to_tell": 2}, "mean_difference": 0.0567, "mean_absolute_difference_as_percent_of_the_mean_size": 2.8, "mean_absolute_difference_in_changes_between_members_as_percent_of_their_mean_size": 133.3}, "rev-vdW-DF2 against r²SCAN+rVV10": {"on_each_member's_sign": {"agree": 3, "disagree": 0}, "on_each_pair's_order": {"agree": 2, "disagree": 0, "too_close_to_tell": 1}, "mean_difference": 0.13, "mean_absolute_difference_as_percent_of_the_mean_size": 6.5, "mean_absolute_difference_in_changes_between_members_as_percent_of_their_mean_size": 66.7}, "CCSD(T) on a cluster against r²SCAN+rVV10": {"on_each_member's_sign": {"agree": 3, "disagree": 0}, "on_each_pair's_order": {"agree": 1, "disagree": 1, "too_close_to_tell": 1}, "mean_difference": 0.237, "mean_absolute_difference_as_percent_of_the_mean_size": 11.8, "mean_absolute_difference_in_changes_between_members_as_percent_of_their_mean_size": 166.7}, "RPBE against r²SCAN+rVV10": {"on_each_member's_sign": {"agree": 3, "disagree": 0}, "on_each_pair's_order": {"agree": 1, "disagree": 1, "too_close_to_tell": 1}, "mean_difference": 0.967, "mean_absolute_difference_as_percent_of_the_mean_size": 48.1, "mean_absolute_difference_in_changes_between_members_as_percent_of_their_mean_size": 183.3}, "ωB97M-V on a cluster against r²SCAN+rVV10": {"on_each_member's_sign": {"agree": 3, "disagree": 0}, "on_each_pair's_order": {"agree": 1, "disagree": 1, "too_close_to_tell": 1}, "mean_difference": 0.133, "mean_absolute_difference_as_percent_of_the_mean_size": 6.6, "mean_absolute_difference_in_changes_between_members_as_percent_of_their_mean_size": 200.0}}}, {"quantity": "the reaction energy, in eV", "methods_and_checks": ["Plane-wave PAW DFT on slabs in VASP 6.6.1, with no zero-point terms. A learned potential proposed the structures, r²SCAN+rVV10 converged them, and any other method is a single point on those. Where 17 saddles from the same search were set against experiments, mostly for small molecules on silicon and metals, r²SCAN+rVV10's energy from the gas was off by 0.38 eV on average (70% of their mean size), and too low in 16. Against seven measured activation energies of eliminations from silanes, halodisilanes and germanes in the gas, r²SCAN+rVV10 with zero-point terms was off by 0.18 eV on average (8%), and missed our mark on the changes between like reactions (0.28 eV off, or about 100% of their mean size). On those molecules ωB97M-V (7%) and CCSD(T) (5%) met our marks. The highest step of one atom's removal didn't predict the measured activation energies of eight whole etches of Si and SiO₂, and missed our mark. Three of those, all by halogens or their atoms, had a stage for which no path to a stable product was found, and the other five were off by 0.8 eV on average (about 80%). These checks, and any counts of repeated searches, are from calculations in our DFT code, another code. The quickest 26 of 28 steps that were searched afresh in both codes had the same sort of outcome, though in one a search found only a part of the path. Their r²SCAN+rVV10 barriers and other energies differed by a mean 0.018 eV (under 2%), and by at most 0.05 eV but for two reaction energies (0.13 and 0.28 eV), whose searches probably found different products. The other 2 weren't compared. RPBE has no dispersion term, so can put a state that dispersion binds, as it does a large adsorbed molecule, far too high. The methods' agreement is therefore also counted without it. A value “on a cluster” is a hybrid's on the slab, corrected to the named method on a cluster that is cut from it, and so isn't independent of that hybrid's."], "members": [{"member": "0, (*O)₃SiF, bond to *O (a back bond)", "note": "Its own record lists a doubt. In its adsorbed complex a proton is shared or has passed to a base. It's to the lowest product found, which is at another bond or site than the path. The path's own is +0.67 eV in r²SCAN+rVV10.", "r²SCAN+rVV10": 0.08, "HSE06-D3(BJ)": 0.12, "rev-vdW-DF2": 0.11, "RPBE": 0.49}, {"member": "1, (*O)₂SiF₂, bond to *O (a back bond)", "note": "Its own record lists a doubt. In its adsorbed complex a proton is shared or has passed to a base. It's to the lowest product found, which is at another bond or site than the path. The path's own is +0.16 eV in r²SCAN+rVV10.", "r²SCAN+rVV10": 0.01, "HSE06-D3(BJ)": 0.01, "rev-vdW-DF2": 0.01, "RPBE": 0.25}, {"member": "2, (*O)SiF₃, bond to *O (a back bond)", "note": "Its own record lists a doubt. In its adsorbed complex a proton is shared or has passed to a base. It's to the lowest product found. The path's own is +0.55 eV in r²SCAN+rVV10.", "r²SCAN+rVV10": 0.36, "HSE06-D3(BJ)": 0.38, "rev-vdW-DF2": 0.3, "RPBE": -0.05}], "agreement": {"margin": 0.03, "all methods but RPBE": {"on_each_member's_sign": {"agree": 2, "disagree": 0, "too_close_to_tell": 1}, "on_each_pair's_order": {"agree": 3, "disagree": 0}}, "all methods": {"on_each_member's_sign": {"agree": 1, "disagree": 1, "too_close_to_tell": 1}, "on_each_pair's_order": {"agree": 1, "disagree": 2}}, "HSE06-D3(BJ) against r²SCAN+rVV10": {"on_each_member's_sign": {"agree": 2, "disagree": 0, "too_close_to_tell": 1}, "on_each_pair's_order": {"agree": 3, "disagree": 0}, "mean_difference": 0.02, "mean_absolute_difference_as_percent_of_the_mean_size": 13.3, "mean_absolute_difference_in_changes_between_members_as_percent_of_their_mean_size": 11.4}, "rev-vdW-DF2 against r²SCAN+rVV10": {"on_each_member's_sign": {"agree": 2, "disagree": 0, "too_close_to_tell": 1}, "on_each_pair's_order": {"agree": 3, "disagree": 0}, "mean_difference": -0.01, "mean_absolute_difference_as_percent_of_the_mean_size": 20.0, "mean_absolute_difference_in_changes_between_members_as_percent_of_their_mean_size": 25.7}, "RPBE against r²SCAN+rVV10": {"on_each_member's_sign": {"agree": 1, "disagree": 1, "too_close_to_tell": 1}, "on_each_pair's_order": {"agree": 1, "disagree": 2}, "mean_difference": 0.08, "mean_absolute_difference_as_percent_of_the_mean_size": 235.6, "mean_absolute_difference_in_changes_between_members_as_percent_of_their_mean_size": 234.3}}}]}